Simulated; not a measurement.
{"material": "amorphous Ge₄₉Te₅₁", "family": "infrared chalcogenide glasses", "design": {"base": "Te", "second": "Ge", "second_percent": 49, "third": null, "third_percent": 0, "fourth": null, "fourth_percent": 0}, "nominal_atomic_percent": {"Ge": 49.0, "Te": 51.0}, "method": "One cell of this glass, which learned potentials quenched from the melt and DFT then relaxed. One cell's values scatter about the glass's. The melts were cooled under a load, which was chosen to bring six trial glasses near their measured densities. So fast a quench leaves more disorder than a real glass has, and the composition may really crystallise or unmix. VASP then calculated the cells in r²SCAN+rVV10 at one k-point, without spin. A cell counts as relaxed if no force is over 0.15 eV/Å. A learned potential proposes how the ions follow a strain or a field, and directions in which it slides are pinned. That can leave one cell's modulus a fifth too high. The moduli are Voigt's averages, an upper bound. Neighbours are counted within 0.4 Å of the sum of their covalent radii but not across four-membered rings, and their means are over the atoms. The mean bond length averages each kind of bond's median. The formation energy is from the elements' crystals and molecules, whose runs had their own cutoff and k-meshes, with no correction. The electrons' responses are plain r²SCAN's. The spectrum is of independent electrons on a finer mesh, with the empty bands raised by HSE06's shift. Tauc's line is fitted where α is 100,000 to 400,000 per cm. The index is at 1550 nm, from that spectrum alone. The index leaves out the defects' absorption, below the Tauc gap or under 0.25 eV in r²SCAN. A nearly gapless cell's index can be a fifth from the others'.", "check_against_measurements": {"summary": "Against measurements on chalcogenide films and glasses, this method's mean error, and its root-mean-square error in a change, were: density 3% low and 4% (32 cases, and 1 with no value); Young's modulus 14% low and 20% (32 cases); index 7% high and 11% (18 cases); dielectric constant κ 4% high and 24% (8 cases, and 2 with no value); Tauc gap 22% low and 29% (27 cases). Over amorphous materials of all sorts, they were 1% high and 2% for 50 bond lengths, and 1% high and 13% for 53 coordination numbers. Between like materials the Tauc gap did no better than predicting no change. There were too few cases to judge dielectric constant κ. No formation energy or thermal conductivity was compared.", "properties": {"density": {"bar": "met", "least_change_taken_as_resolved": "10%"}, "Young's modulus": {"bar": "missed, with an error in a change of 20%, against a bar of 13% and 44% for predicting no change", "least_change_taken_as_resolved": "22%"}, "refractive index": {"bar": "missed, with an error in a change of 11%, against a bar of 3.5% and 22% for predicting no change", "least_change_taken_as_resolved": "13%"}, "mean bond length": {"bar": "missed, with an error in a change of 2.7% among films, against a bar of 2% and 22% for predicting no change", "least_change_taken_as_resolved": "4%"}, "mean coordination number": {"bar": "missed, with an error in a change of 13% (15% among films), against a bar of 10% and 69% for predicting no change", "least_change_taken_as_resolved": "17%"}}, "failed": {"Tauc gap, between like materials": "an error in a change of 29%, against a bar of 9% and 24% for predicting no change"}}, "atoms_in_the_cell": {"Ge": 49, "Te": 51}, "density_g_per_cm3": 5.61, "youngs_modulus_gpa": 32.239, "mean_coordination": 3.0, "mean_bond_length_angstrom": 2.735, "formation_energy_ev_per_atom": 0.066, "bulk_modulus_gpa": 23.656, "shear_modulus_gpa": 12.664, "failures": [], "structure_from_the_learned_potential": {"cubic_cell_side_angstrom": 14.271, "positions_angstrom": {"Ge": [[6.347, 1.067, 2.724], [13.699, 10.226, 8.237], [13.604, 7.132, 11.964], [7.819, 9.271, 5.868], [6.605, 6.567, 3.195], [10.099, 6.077, 7.788], [7.558, 7.459, 13.938], [13.905, 3.791, 13.625], [2.664, 3.057, 3.876], [8.693, 11.807, 8.649], [0.294, 12.305, 7.0], [5.761, 5.334, 7.202], [7.037, 14.056, 11.437], [3.384, 8.509, 2.124], [10.206, 0.565, 1.93], [3.189, 14.055, 4.37], [2.63, 3.086, 10.812], [0.998, 13.713, 2.809], [12.664, 9.656, 10.486], [3.699, 7.252, 9.762], [0.367, 10.244, 3.77], [14.077, 0.365, 0.822], [8.467, 3.126, 6.343], [14.145, 10.566, 14.178], [7.534, 10.237, 2.315], [6.879, 11.217, 12.941], [7.226, 4.976, 13.893], [7.398, 1.884, 12.826], [12.243, 1.12, 5.614], [4.087, 12.706, 8.463], [13.23, 3.353, 3.913], [0.455, 5.201, 8.872], [2.618, 8.792, 6.311], [7.29, 13.437, 5.572], [12.877, 3.332, 11.314], [6.451, 2.502, 4.828], [7.026, 11.067, 10.474], [10.702, 0.888, 8.932], [12.163, 6.384, 6.134], [8.074, 1.596, 0.993], [11.127, 12.444, 2.089], [8.491, 5.075, 9.824], [13.928, 13.432, 11.185], [13.597, 6.844, 2.011], [10.893, 10.255, 13.204], [7.918, 8.736, 10.265], [3.538, 7.013, 13.108], [10.678, 8.763, 4.128], [3.393, 12.954, 11.935]], "Te": [[4.415, 6.053, 1.339], [4.697, 4.564, 4.709], [13.034, 12.908, 3.995], [8.262, 5.793, 5.744], [12.48, 12.885, 14.039], [1.443, 8.103, 0.139], [2.637, 11.336, 5.715], [11.278, 1.218, 11.438], [8.964, 11.714, 0.125], [1.86, 11.513, 1.568], [5.267, 3.396, 13.126], [11.575, 5.573, 3.655], [9.786, 1.278, 4.404], [12.211, 2.232, 1.291], [0.995, 4.235, 2.288], [9.347, 11.057, 4.347], [11.258, 3.019, 7.593], [5.15, 0.76, 6.321], [6.05, 12.768, 3.247], [12.385, 9.368, 2.115], [1.164, 8.22, 8.432], [6.463, 11.312, 7.024], [5.615, 9.205, 14.054], [12.088, 5.649, 10.193], [4.689, 0.515, 10.329], [0.269, 2.514, 9.446], [9.764, 8.704, 8.373], [1.697, 7.638, 4.094], [1.553, 1.631, 5.708], [4.4, 10.72, 10.37], [4.884, 8.02, 7.423], [1.206, 0.867, 12.934], [8.182, 0.196, 8.824], [3.782, 1.421, 2.073], [1.539, 5.182, 12.205], [12.753, 9.056, 5.957], [8.349, 4.064, 1.833], [5.386, 13.174, 13.817], [0.09, 5.022, 6.213], [8.845, 7.718, 1.93], [10.885, 11.628, 10.886], [6.93, 3.27, 8.706], [0.67, 10.864, 11.563], [3.296, 4.755, 8.704], [5.661, 8.981, 4.093], [11.794, 13.293, 7.522], [9.515, 8.017, 12.248], [12.216, 5.971, 14.037], [1.529, 13.547, 8.988], [9.099, 3.923, 12.265], [6.393, 6.634, 10.639]]}}, "structure_relaxed_by_dft": {"cubic_cell_side_angstrom": 14.39, "positions_angstrom": {"Ge": [[6.364, 0.958, 2.697], [13.877, 10.396, 8.298], [13.726, 7.27, 12.345], [7.847, 9.298, 5.945], [6.728, 6.511, 3.283], [10.273, 6.12, 7.985], [7.589, 7.503, 14.061], [13.953, 3.787, 13.684], [2.71, 3.081, 3.829], [8.762, 11.917, 8.746], [0.355, 12.462, 6.99], [5.901, 5.427, 7.122], [7.139, 14.126, 11.466], [3.43, 8.573, 2.184], [10.265, 0.494, 1.937], [3.253, 14.201, 4.335], [2.591, 3.102, 10.937], [1.013, 13.806, 2.811], [12.822, 9.787, 10.58], [3.747, 7.283, 9.913], [0.353, 10.301, 3.81], [14.178, 0.42, 0.831], [8.618, 3.349, 6.168], [14.211, 10.646, 14.171], [7.585, 10.283, 2.341], [6.869, 11.247, 13.092], [7.3, 4.982, 14.046], [7.446, 1.87, 12.919], [12.388, 0.95, 5.627], [4.134, 12.854, 8.588], [13.422, 3.354, 4.011], [0.616, 5.336, 8.933], [2.751, 8.906, 6.366], [7.353, 13.443, 5.602], [12.889, 3.495, 11.347], [6.521, 2.402, 4.816], [7.056, 11.184, 10.609], [10.732, 0.914, 8.959], [12.374, 6.426, 6.282], [8.118, 1.544, 0.995], [11.249, 12.465, 2.091], [8.511, 5.169, 9.932], [14.085, 13.668, 11.202], [13.706, 6.855, 2.078], [10.948, 10.3, 13.327], [7.91, 8.804, 10.343], [3.572, 7.0, 13.232], [10.803, 8.774, 4.105], [3.4, 13.078, 12.008]], "Te": [[4.451, 6.126, 1.363], [4.795, 4.474, 4.72], [13.116, 13.033, 4.005], [8.4, 6.088, 5.782], [12.602, 13.013, 14.171], [1.473, 8.16, 0.11], [2.682, 11.501, 5.775], [11.313, 1.341, 11.471], [8.979, 11.784, 0.143], [1.748, 11.563, 1.54], [5.323, 3.434, 13.24], [11.733, 5.625, 3.767], [9.9, 1.172, 4.464], [12.248, 2.25, 1.307], [0.975, 4.213, 2.243], [9.378, 11.058, 4.365], [11.184, 3.055, 7.563], [5.215, 0.722, 6.384], [5.981, 12.79, 3.346], [12.527, 9.436, 2.129], [1.274, 8.454, 8.502], [6.496, 11.379, 7.144], [5.585, 9.214, 14.207], [12.193, 5.905, 10.366], [4.762, 0.526, 10.433], [0.214, 2.661, 9.515], [9.76, 8.794, 8.419], [1.701, 7.756, 4.155], [1.604, 1.681, 5.704], [4.409, 10.826, 10.501], [5.011, 8.096, 7.609], [1.21, 0.942, 13.044], [8.191, 0.199, 8.88], [3.831, 1.412, 2.008], [1.512, 5.267, 12.289], [12.763, 9.144, 6.083], [8.429, 4.024, 1.86], [5.327, 13.171, 13.93], [0.218, 5.073, 6.259], [8.93, 7.745, 1.919], [10.972, 11.723, 11.018], [7.08, 3.349, 8.562], [0.716, 11.085, 11.58], [3.416, 4.752, 8.836], [5.687, 8.93, 4.118], [11.884, 13.389, 7.623], [9.529, 8.097, 12.313], [12.248, 5.985, 14.253], [1.56, 13.784, 9.022], [9.162, 3.916, 12.415], [6.386, 6.691, 10.878]]}}, "run_times": ["melt and quench on a learned NEP in LAMMPS, and an anneal on PET-MAD-S 1.6, 6 runs (100 atoms): 895 to 1,823 s each on 4 vCPUs (AMD EPYC).", "r²SCAN+rVV10 relaxation in VASP, 5 runs (100 atoms): 539 to 1,268 s each on 16 vCPUs (AMD EPYC, Intel Xeon).", "r²SCAN response to a field in VASP, 2 runs (100 atoms): 1,639 to 1,883 s each on 16 vCPUs (Intel Xeon).", "r²SCAN+rVV10 force constants in VASP, 2 runs (100 atoms): 369 to 578 s each on 16 vCPUs (AMD EPYC, Intel Xeon).", "r²SCAN+rVV10 elastic constants in VASP, 5 runs (100 atoms): 666 to 1,557 s each on 16 vCPUs (AMD EPYC, Intel Xeon).", "HSE06 levels in VASP, 4 runs (100 atoms): 142 to 271 s each on 16 vCPUs (AMD EPYC, Intel Xeon).", "r²SCAN optical spectrum in VASP, 4 runs (100 atoms): 361 to 577 s each on 16 vCPUs (AMD EPYC, Intel Xeon).", "r²SCAN response to a field in VASP, with no result, 2 runs: 49 to 136 s each on 16 vCPUs (AMD EPYC, Intel Xeon)."]}